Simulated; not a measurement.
{"material": "amorphous C₄₅Si₃₉H₁₆ at 2.617 g/cm³", "family": "covalent amorphous films", "design": {"base": "C", "second": "Si", "second_percent": 39, "third": "H", "third_percent": 16, "fourth": null, "fourth_percent": 0, "packing": 105}, "nominal_atomic_percent": {"C": 45.0, "H": 16.0, "Si": 39.0}, "method": "One cell of this glass, which learned potentials quenched from the melt and DFT then relaxed. One cell's values scatter about the glass's. Springs hindered gas molecules from forming while it was hot, and where there is Si they also hinder any O from bonding to C or H. The density is an input. So fast a quench leaves far more dangling bonds than a real film has, and the composition may really crystallise or unmix. VASP then calculated the cells in r²SCAN+rVV10 at one k-point, without spin. A cell counts as relaxed if no force is over 0.15 eV/Å. A learned potential proposes how the ions follow a strain or a field, and directions in which it slides are pinned. That can leave one cell's modulus a fifth too high. The moduli are Voigt's averages, an upper bound. Neighbours are counted within 0.4 Å of the sum of their covalent radii but not across four-membered rings, and their means are over the atoms other than hydrogen. The mean bond length averages each kind of bond's median, and leaves out bonds to hydrogen. The formation energy is from the elements' crystals and molecules, whose runs had their own cutoff and k-meshes, with no correction. The electrons' responses are plain r²SCAN's. The spectrum is of independent electrons on a finer mesh, with the empty bands raised by HSE06's shift. The index is at 633 nm, from ε∞ in a finite field, with that spectrum's dispersion. A defect's absorption can pull a cell's index below √ε∞.", "check_against_measurements": {"summary": "Against measurements on deposited films, at their measured densities, this method's mean error, and its root-mean-square error in a change, were: Young's modulus 15% high and 31% (9 cases, and 4 with no value); index 31% high and 76% (10 cases, and 7 with no value); dielectric constant κ 4% low and 23% (13 cases, and 1 with no value). Over amorphous materials of all sorts, they were 1% high and 2% for 50 bond lengths, and 1% high and 13% for 53 coordination numbers. The index did no better than predicting no change. No formation energy or thermal conductivity was compared.", "properties": {"Young's modulus": {"bar": "missed, with an error in a change of 31%, against a bar of 22% and 143% for predicting no change", "least_change_taken_as_resolved": "37%"}, "dielectric constant κ": {"bar": "missed, with an error in a change of 23%, against a bar of 15% and 40% for predicting no change", "least_change_taken_as_resolved": "27%"}, "mean bond length": {"bar": "missed, with an error in a change of 2.7% among films, against a bar of 2% and 22% for predicting no change", "least_change_taken_as_resolved": "4%"}, "mean coordination number": {"bar": "missed, with an error in a change of 13% (15% among films), against a bar of 10% and 69% for predicting no change", "least_change_taken_as_resolved": "17%"}}, "failed": {"refractive index": "an error in a change of 76%, against a bar of 3.5% and 18% for predicting no change"}}, "atoms_in_the_cell": {"C": 51, "H": 18, "Si": 44}, "density_g_per_cm3": 2.617, "youngs_modulus_gpa": 242.549, "mean_coordination": 3.958, "mean_bond_length_angstrom": 1.888, "formation_energy_ev_per_atom": 0.113, "pressure_gpa": -2.155, "bulk_modulus_gpa": 133.321, "shear_modulus_gpa": 101.334, "hse06_gap_between_levels_at_gamma_ev": 0.433, "failures": ["It gave no response to a field. Its gap in r²SCAN is under 0.25 eV, which is too narrow for a finite field."], "structure_from_the_learned_potential": {"cubic_cell_side_angstrom": 10.58, "positions_angstrom": {"C": [[6.375, 5.978, 6.901], [5.642, 8.495, 5.392], [8.508, 4.686, 7.957], [6.445, 6.048, 3.537], [4.596, 1.192, 2.904], [4.789, 0.946, 5.989], [3.52, 6.875, 4.028], [6.88, 2.817, 5.825], [1.467, 2.149, 3.401], [8.716, 6.921, 5.698], [5.281, 8.846, 2.554], [0.119, 5.6, 9.994], [0.804, 4.739, 8.792], [0.482, 9.033, 9.862], [8.573, 3.116, 10.553], [5.231, 7.805, 9.519], [3.135, 2.436, 9.145], [6.679, 1.965, 8.641], [7.641, 8.102, 1.076], [1.305, 5.403, 3.309], [7.571, 10.532, 6.764], [9.535, 1.394, 4.815], [6.603, 0.847, 0.99], [9.423, 5.039, 2.23], [1.043, 3.233, 0.936], [2.881, 5.038, 6.395], [3.882, 5.884, 1.473], [8.401, 10.563, 9.554], [1.079, 7.257, 6.011], [9.174, 8.13, 0.992], [2.542, 10.135, 7.664], [10.18, 9.052, 3.825], [10.545, 4.076, 5.711], [10.091, 9.583, 6.979], [3.816, 5.482, 8.965], [6.106, 3.376, 8.627], [3.962, 3.813, 3.527], [0.552, 1.713, 8.742], [1.677, 0.089, 1.762], [2.845, 9.855, 4.295], [9.47, 0.801, 1.765], [2.107, 1.79, 6.038], [6.612, 5.728, 10.007], [1.486, 8.016, 1.986], [10.382, 5.813, 3.145], [8.378, 7.723, 8.756], [7.201, 3.018, 2.849], [3.703, 3.999, 6.659], [7.254, 0.243, 3.835], [9.892, 2.03, 7.877], [1.435, 7.382, 7.327]], "H": [[5.112, 3.291, 1.076], [4.708, 8.683, 1.636], [3.644, 4.881, 1.098], [0.924, 4.589, 5.815], [0.414, 0.869, 9.433], [7.7, 8.266, 3.603], [5.942, 5.459, 0.25], [2.597, 7.358, 10.199], [7.312, 9.158, 1.078], [3.383, 9.753, 8.244], [5.206, 8.427, 6.397], [0.976, 5.864, 0.058], [3.186, 9.329, 0.066], [3.597, 1.834, 9.936], [5.977, 3.139, 5.283], [4.819, 8.742, 9.176], [4.784, 1.191, 3.989], [5.476, 10.255, 9.32]], "Si": [[1.812, 9.226, 0.596], [5.43, 6.26, 8.476], [2.165, 6.049, 4.974], [9.987, 4.255, 0.679], [6.743, 7.69, 2.633], [8.555, 1.823, 9.123], [4.639, 5.575, 3.272], [3.06, 0.134, 5.937], [6.739, 6.891, 5.289], [7.948, 1.993, 1.391], [5.959, 0.046, 2.444], [8.493, 9.475, 8.045], [9.436, 5.356, 4.768], [6.342, 1.365, 6.956], [1.369, 9.408, 3.226], [7.859, 4.736, 3.173], [9.371, 0.692, 6.526], [6.543, 0.521, 9.858], [8.202, 6.43, 7.434], [2.174, 1.391, 7.898], [6.488, 10.134, 5.347], [6.989, 7.493, 10.055], [9.157, 0.048, 3.516], [9.925, 7.438, 9.944], [3.756, 2.638, 5.412], [0.585, 2.355, 5.011], [7.5, 4.267, 9.536], [9.532, 9.942, 0.32], [5.245, 2.847, 2.48], [3.906, 6.687, 10.368], [2.485, 6.619, 2.479], [6.953, 4.169, 7.073], [10.258, 7.666, 2.468], [2.04, 3.751, 2.724], [2.244, 5.776, 7.985], [0.604, 1.59, 1.828], [1.455, 3.13, 9.691], [7.761, 2.057, 4.372], [10.089, 3.907, 7.543], [2.828, 0.784, 3.026], [4.261, 3.735, 8.492], [10.098, 8.292, 5.564], [4.245, 8.55, 4.095], [0.992, 9.121, 8.036]]}}, "structure_relaxed_by_dft": {"cubic_cell_side_angstrom": 10.58, "positions_angstrom": {"C": [[6.369, 5.99, 6.894], [5.641, 8.514, 5.391], [8.512, 4.692, 7.966], [6.436, 6.062, 3.528], [4.596, 1.209, 2.875], [4.805, 0.933, 5.961], [3.502, 6.888, 4.028], [6.876, 2.82, 5.829], [1.47, 2.136, 3.409], [8.708, 6.923, 5.691], [5.279, 8.854, 2.553], [0.123, 5.61, 10.0], [0.807, 4.718, 8.807], [0.479, 9.044, 9.859], [8.588, 3.119, 10.548], [5.209, 7.812, 9.522], [3.144, 2.413, 9.167], [6.689, 1.968, 8.64], [7.643, 8.129, 1.077], [1.307, 5.391, 3.302], [7.58, 10.526, 6.76], [9.536, 1.395, 4.797], [6.601, 0.848, 0.98], [9.453, 5.06, 2.242], [1.05, 3.225, 0.951], [2.88, 5.016, 6.393], [3.861, 5.886, 1.473], [8.407, 10.571, 9.551], [1.07, 7.242, 6.013], [9.171, 8.147, 0.982], [2.567, 10.105, 7.651], [10.168, 9.045, 3.83], [10.544, 4.073, 5.72], [10.1, 9.582, 6.974], [3.813, 5.467, 8.967], [6.106, 3.389, 8.646], [3.951, 3.824, 3.529], [0.561, 1.693, 8.737], [1.689, 0.082, 1.755], [2.852, 9.861, 4.281], [9.473, 0.796, 1.749], [2.131, 1.788, 6.046], [6.61, 5.754, 10.013], [1.454, 8.011, 1.984], [10.383, 5.738, 3.151], [8.372, 7.739, 8.753], [7.213, 3.027, 2.845], [3.752, 4.002, 6.664], [7.254, 0.251, 3.82], [9.899, 2.019, 7.864], [1.425, 7.367, 7.346]], "H": [[5.133, 3.332, 1.069], [4.709, 8.688, 1.625], [3.621, 4.882, 1.089], [0.926, 4.591, 5.824], [0.416, 0.84, 9.422], [7.696, 8.287, 3.627], [5.927, 5.463, 0.244], [2.582, 7.356, 10.193], [7.304, 9.189, 1.1], [3.409, 9.703, 8.223], [5.204, 8.457, 6.403], [0.979, 5.887, 0.074], [3.189, 9.304, 0.057], [3.606, 1.824, 9.973], [5.971, 3.153, 5.29], [4.76, 8.735, 9.178], [4.77, 1.206, 3.973], [5.512, 10.206, 9.314]], "Si": [[1.806, 9.217, 0.595], [5.419, 6.258, 8.471], [2.165, 6.027, 4.98], [10.017, 4.224, 0.659], [6.747, 7.711, 2.636], [8.556, 1.828, 9.105], [4.622, 5.597, 3.257], [3.075, 0.121, 5.933], [6.733, 6.913, 5.295], [7.96, 2.003, 1.388], [5.957, 0.045, 2.448], [8.501, 9.48, 8.039], [9.409, 5.33, 4.815], [6.336, 1.367, 6.961], [1.362, 9.413, 3.237], [7.809, 4.764, 3.212], [9.37, 0.683, 6.509], [6.553, 0.518, 9.833], [8.189, 6.429, 7.439], [2.199, 1.363, 7.908], [6.493, 10.148, 5.34], [6.977, 7.525, 10.052], [9.149, 0.046, 3.507], [9.921, 7.454, 9.928], [3.767, 2.666, 5.411], [0.596, 2.348, 5.024], [7.502, 4.285, 9.54], [9.547, 9.956, 0.307], [5.244, 2.869, 2.48], [3.893, 6.682, 10.366], [2.464, 6.62, 2.49], [6.944, 4.179, 7.084], [10.234, 7.717, 2.449], [2.05, 3.74, 2.729], [2.237, 5.753, 7.983], [0.614, 1.577, 1.836], [1.458, 3.101, 9.701], [7.762, 2.055, 4.378], [10.09, 3.897, 7.556], [2.832, 0.776, 3.03], [4.266, 3.721, 8.506], [10.089, 8.282, 5.576], [4.243, 8.555, 4.094], [1.007, 9.118, 8.027]]}}, "run_times": ["melt and quenches on learned NEPs in LAMMPS, and an anneal on PET-MAD-S 1.6, 6 runs (112 to 113 atoms): 2,830 to 5,037 s each on 4 vCPUs (AMD EPYC, Intel Xeon).", "r²SCAN+rVV10 relaxation in VASP, 6 runs (112 to 113 atoms): 244 to 944 s each on 16 vCPUs (AMD EPYC, Intel Xeon).", "r²SCAN response to a field in VASP, with no result, 3 runs: 69 to 84 s each on 16 vCPUs (AMD EPYC).", "r²SCAN+rVV10 elastic constants in VASP, 6 runs (112 to 113 atoms): 791 to 1,185 s each on 16 vCPUs (AMD EPYC, Intel Xeon).", "HSE06 levels in VASP, 4 runs (112 to 113 atoms): 60 to 786 s each on 16 vCPUs (AMD EPYC, Intel Xeon).", "r²SCAN optical spectrum in VASP, 4 runs (112 to 113 atoms): 444 to 725 s each on 16 vCPUs (AMD EPYC).", "r²SCAN response to a field in VASP (112 atoms): 1,144 s on 16 vCPUs (AMD EPYC).", "r²SCAN+rVV10 force constants in VASP (112 atoms): 801 s on 16 vCPUs (AMD EPYC)."]}